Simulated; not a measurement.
{"step": "Rh(MeCp)(chd)* + O* → Rh(MeCp)* + cyclo[CH(O)CH2CH2CHCHCH]*", "covered_by": "O*, 12 in the cell, or 7.6 a nm²", "abbreviations": {"MeCp": "methylcyclopentadienyl, C6H7", "chd": "1,3-cyclohexadiene, C6H8"}, "face": "Rh(111)", "about": "Part of a network of reactions for the thermal atomic layer deposition of Rh on itself. The slab was cut from the crystal at rev-vdW-DF2's lattice (a = 3.811 Å), and is 6.6 Å thick, with its lowest 50% of atoms held. In rev-vdW-DF2's tests of this slab with Cl, CO and an adatom, a finer k-mesh than the energies' moved an energy of adsorption by up to 0.01 eV (0.6%), a wider cell (where the site was the same) by 0.04 eV (2.1%), and more held layers by 0.06 eV (3.0%), where the percentages are of those energies' mean size. The clean slab has no moment in rev-vdW-DF2, but r²SCAN+rVV10 has a magnetic state that is 3 meV an atom lower, which isn't used.", "method": "Plane-wave PAW DFT in our DFT code. rev-vdW-DF2 made the structures and vibrations, from starts that learned potentials proposed, and r²SCAN+rVV10, optB88-vdW and RPBE are single points on those structures. optB88-vdW is close kin to rev-vdW-DF2, so their agreement shows little. RPBE has no dispersion, so it binds large fragments too weakly, to the slab and to each other. A star marks what is adsorbed. Energies are electronic, with no zero-point energy unless they say so. PET-MAD ran with D3 dispersion. The slab is Rh100, with its lowest 50 atoms held, in a cell of 1.57 nm² by 27.5 Å, with a dipole correction. Its k-mesh is 2×2 shifted for structures and 3×3 for energies, which are extrapolated from a Gaussian smearing of 0.2 eV. Each energy had a search for lower electronic states. rev-vdW-DF2's also tested for a magnet, and the other methods have spin only where it found one. In a bond or a structure the slab's atoms are marked (s) and the layer's (l), and z is from the slab's highest atom under the layer alone. Atoms count as bonded within 1.22 times the sum of their covalent radii plus 0.1 Å, and hollows of different stacking aren't told apart. Wavenumbers are with the slab held still, so by the reduced mass the stretch of a bond to one of its atoms is too low, by up to about half where that atom is much the lighter. The layer is held still too, so the stretch of a heavy atom's bond to one of its light atoms can be several times too low. The layer's copies are spectators, and whatever the equation names is added to them. Every structure has that same count, which stay whole on the slab but are arranged anew, and its energy is taken against the layer alone, as its own search arranged it, which needn't be the lowest way. What is added can squeeze the spectators into the rest of a small cell, which can cost more than on a wide face at this coverage. Only a metal atom that is added, bare or in a complex, may bond to spectators, and not if one of its ligands is their like. Any other bond to one counts as another species, and so as another step. Whether such a layer would form, or last at a process's temperature, isn't tested here. Each reactant and product is at its lowest found, in a cell of its own with the whole layer. But Rh(MeCp)(chd)* was sought by landing the free molecule, so a lower form may lie behind a barrier. A path may pass through such a form, and the values still count from the given one.", "the_layer_alone_in_rev-vdW-DF2": {"copies_by_their_bonds": {"O to 3 Rh": 12}}, "search": "The learned potential PET-MAD began 64 scans, and refined the lowest. DFT tried 2 of its lowest paths, and a lower one may exist. Moves between sites, of the spectators too, are taken to be faster than the step.", "known_errors": ["Against 15 barriers of small molecules on Ru, Rh, Ir and NiAl, derived from measurements (three are those of functionals that match molecular beams, one of them RPBE), the mean absolute error was 0.41 eV (46% of the mean size) in rev-vdW-DF2, 0.50 (55%) in r²SCAN+rVV10, 0.35 (39%) in optB88-vdW and 0.16 (18%) in RPBE. On average rev-vdW-DF2 put the 7 from the gas 0.56 eV (77%) too low, the 5 splittings on the surface 0.29 eV (31%) too low and the 3 recombinations 0.28 eV (22%) too high. In rev-vdW-DF2, 29 differences between them of over 0.2 eV (0.87 on average) were 58% off, and 86% had the right sign. So rev-vdW-DF2 missed our pass mark (0.2 eV and 25%, with differences under 50% off and 85% right in sign). RPBE met it. Trends between faces are barely tested. No measured case had a halogen, a precursor or a large ligand, or was on Mo or a silicide.", "In all 26 whole reactions that were checked against tabulated enthalpies (of metal halides, carbonyls and RuO₄), all four methods put the way from the gaseous precursor to the film too far uphill, by a mean 1.6 to 1.9 eV a molecule (47% to 57% of the mean size). Their spread doesn't show this error, and how it's shared among the steps is unknown.", "That check is of clean faces. Among spectators only two values were checked, water's binding among O on Ru and CO's barrier to burning among O on Rh (with 0.44 of a layer, against the measured 0.5), and the mean absolute error was 0.18 eV (20% of the mean size) in rev-vdW-DF2, 0.33 (37%) in r²SCAN+rVV10, 0.18 (21%) in optB88-vdW and 0.27 (30%) in RPBE. These are too few for a pass.", "A lower arrangement may exist. A fragment that is no step's reactant has seldom had such a start.", "Of 161 random states and tops on covered faces, a search twice as long from another seed found one lower by over 0.1 eV for 29 (18%), by 1.12 eV at most, and only a higher one for 25. It found one for 1 of the 2 that had none.", "In 14 random cases with no spin in the narrower cells, VASP's r²SCAN+rVV10 gave the saddles' heights over their two ends within 0.008 eV of this program's on average (1.0% of their mean size), and 0.04 eV at worst."], "outcome": "On the lowest proposed path DFT couldn't converge this step's saddle, so the barrier is only an estimate, which may be too high or too low. The top is no stationary point: DFT relaxed it with its reacting coordinates held where PET-MAD's path was highest, and with springs on any other bond within the adsorbate that was about to part. Its distances from the slab were held too, as a first relaxation slid away from that point or was otherwise unsound. ", "in_rev-vdW-DF2": {"apart": {"Rh(MeCp)(chd)*": "no bond to the slab", "O*": "O to 3 Rh"}, "at_the_top": {"bonds_to_the_slab_Å": {"C15–Rh(s)": [2.48], "O29–Rh(s)": [1.98, 2.0, 2.03]}, "own_bonds_Å": {"Rh1–C6": 2.18, "C2–C6": 1.49, "Rh1–C7": 2.18, "C6–C7": 1.43, "Rh1–C9": 2.22, "C7–C9": 1.45, "Rh1–C11": 2.22, "C9–C11": 1.41, "Rh1–C13": 2.12, "C6–C13": 1.44, "C11–C13": 1.44, "Rh1–C15": 2.25, "C15–C17": 1.44, "C17–C19": 1.36, "C19–C21": 1.49, "C21–C24": 1.53, "Rh1–C27": 2.21, "C15–C27": 1.43, "C24–C27": 1.5}, "bader_charge_e": 0.04, "bader_charges_e": {"Rh1": 0.49, "C2": 0.05, "C6": -0.04, "C7": -0.09, "C9": -0.08, "C11": -0.05, "C13": -0.06, "C15": -0.22, "C17": -0.05, "C19": -0.0, "C21": 0.04, "C24": 0.04, "C27": -0.12, "O29": -0.73}, "work_function_eV": {"the_layer_alone": 6.37, "with_it": 4.45}, "to_the_nearest_spectators_Å": ["H16–O(l) 2.07", "H18–O(l) 2.15", "H28–O(l) 2.19"]}}, "notes": ["Rh(MeCp)(chd)* is bound differently on the clean face (C to 1 Rh (×4)), so the two faces' values are of unlike states.", "Some of the clean face's values are from a cell of another width.", "The clean face's top is no saddle.", "The two faces' tops are bound in unlike ways, so their difference includes a change of path."], "doubts": ["Some of these results are doubtful; see the notes after them."], "notes_on_the_results": {"doubts": ["Rh(MeCp)(chd)* has no bond to the surface, but a Bader charge of +0.54 e in rev-vdW-DF2. The energy of such a transfer of charge depends on the cell's area, and these functionals tend to overstate it."]}, "run_times": ["a search for a fragment's layers with the learned potential PET-MAD (133 atoms): 1,316 s on 16 vCPUs (AMD EPYC).", "anneals by molecular dynamics, and relaxations with a learned potential, and not DFT (112 atoms): 91 s on one shared H100.", "relaxations with a learned potential, and not DFT (112 atoms): 1 s on one shared H100.", "rev-vdW-DF2 relaxation of a slab in our DFT code, 5 runs (112 atoms): 83 to 133 s each on 16 vCPUs (AMD EPYC).", "rev-vdW-DF2 single point on a slab in our DFT code, with a search for lower electronic states, 3 runs (112 atoms): 72 to 828 s each on 16 vCPUs (AMD EPYC).", "a search for a fragment's poses with the learned potential PET-MAD (128 atoms): 1,132 s on 16 vCPUs (AMD EPYC).", "a search for a step's saddles with the learned potential PET-MAD, 2 runs (129 to 141 atoms): 9,901 to 10,426 s each on 16 vCPUs (Intel Xeon).", "a search for a fragment's poses among spectators with the learned potential PET-MAD (140 atoms): 518 s on 16 vCPUs (Intel Xeon).", "rev-vdW-DF2 search for a saddle and its ends in our DFT code, with the learned potential PET-MAD choosing the steps (141 atoms): 14,827 s on 16 vCPUs (AMD EPYC).", "r²SCAN+rVV10 single point on a slab in our DFT code, with a search for lower electronic states, 2 runs (112 to 141 atoms): 408 to 457 s each on 16 vCPUs (AMD EPYC).", "optB88-vdW single point on a slab in our DFT code, with a search for lower electronic states, 2 runs (112 to 141 atoms): 104 to 305 s each on 16 vCPUs (AMD EPYC, Intel Xeon).", "RPBE single point on a slab in our DFT code, with a search for lower electronic states, 2 runs (112 to 141 atoms): 100 to 128 s each on 16 vCPUs (AMD EPYC).", "rev-vdW-DF2 relaxation of a held top in our DFT code, with the learned potential PET-MAD choosing the steps (141 atoms): 258 s on 16 vCPUs (Intel Xeon).", "a run of our DFT code that needed more memory (141 atoms): 2,867 s on 16 vCPUs (Intel Xeon).", "rev-vdW-DF2 single point on a slab in our DFT code, with a search for lower electronic states (141 atoms): 453 s on 32 vCPUs (AMD EPYC).", "rev-vdW-DF2 force constants of an adsorbate by finite differences in our DFT code, 5 runs (141 atoms): 1,489 to 4,609 s each on 16 vCPUs (AMD EPYC, Intel Xeon)."]}